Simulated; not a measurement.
{"formula": "Sc3Pt4Si4", "space_group": "Immm", "property": "electric field gradients and quadrupole couplings", "method": {"name": "r²SCAN", "program": "dft", "known_error": "These runs use's own PAW data, which differ from the ground state's."}, "notes": ["The gradients are for atoms at rest. Vzz is the tensor's principal value of largest size. A coupling is the size of eQVzz/h, for the isotope's tabulated quadrupole moment Q (Stone, IAEA, INDC(NDS)-0833, 2021). A site's number counts its element's sites in the structure's order.", "Spin–orbit coupling is left out, which can move the gradients at and beside Pt. In our tests it moved some heavy elements' by next to nothing, and Bi's in Bi₂Se₃ by over half.", "We haven't compared a gradient at Pt with measurement, so the known error doesn't cover it."], "caution": "Some of these results are doubtful; see the notes after them.", "structure": {"cell": {"a": 3.968, "b": 6.868, "c": 13.04}, "sites": [["Sc", "2a", 0, 0, 0], ["Sc", "4j", 0.5, 0, 0.3786], ["Pt", "8l", 0, 0.2966, 0.329], ["Si", "4h", 0, 0.179, 0.5], ["Si", "4i", 0, 0, 0.222]], "relaxed_in": "r²SCAN", "starting_structure": "a calculated one from the Alexandria database"}, "values": {"sites": {"Sc1": {"Vzz_1e21_V_per_m2": -1.62, "asymmetry": 0.88, "isotope": "45Sc", "quadrupole_coupling_size_MHz": 8.64, "highest_NQR_line_MHz": 1.7}, "Sc2": {"Vzz_1e21_V_per_m2": 0.62, "asymmetry": 0.61, "isotope": "45Sc", "quadrupole_coupling_size_MHz": 3.32, "highest_NQR_line_MHz": 0.684}, "Pt": {"Vzz_1e21_V_per_m2": -15.1, "asymmetry": 0.02, "Vzz_axis": "at 35° to its shortest bond (to Si)"}, "Si1": {"Vzz_1e21_V_per_m2": 3.23, "asymmetry": 0.42}, "Si2": {"Vzz_1e21_V_per_m2": 2.12, "asymmetry": 0.62}}}, "ground_state": {"method": "r²SCAN", "program": "dft", "energy_above_hull_meV_per_atom": 21, "magnetic_order": "none"}, "notes_on_the_results": {"notes": ["Among the atoms of Pt, Vzz lies along 2 different directions.", "By Löwdin's projections in the DFT code, Pt's d orbitals hold 8.97 electrons, and dxy + dx²−y² − (dxz + dyz)/2 − dz² is +0.02, with z along the axis of Vzz. These counts move charge from anions to cations, so they compare only between sites with like neighbours, and to about 0.03 electron. A positive imbalance makes Vzz more positive, but uneven p orbitals, which aren't counted, often outweigh it.", "The gradient at Pt is what is left of large parts that cancel.", "At Sc1, Sc2, Si1 and Si2, a coarser mesh of k-points may change the gradient by up to a quarter, or by 0.04 × 10²¹ V/m² where it is small.", "Where the asymmetry is near 1, Vzz's sign and axis say little."]}, "run_times": {"this_property": ["r²SCAN single point with electric field gradients (11 atoms, 1,080 k-points): 78 s on 4 vCPUs (Intel Xeon).", "r²SCAN single point with electric field gradients on a coarser k-mesh as a check (11 atoms, 540 k-points): 36 s on 4 vCPUs (Intel Xeon).", "r²SCAN single point (11 atoms, 540 k-points): 37 s on 4 vCPUs (AMD EPYC).", "Together these used 10 vCPU-minutes."]}}